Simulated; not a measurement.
{"what": "One H atom of 25 eV hits a free sheet of graphene, along the normal, as an ion from a plasma would", "aimed_at": "a point 0.1 Å from the highest C atom", "series": "Other records change one of the energy, the projectile, the angle, the aim and the surface.", "method": "Born–Oppenheimer dynamics on r²SCAN forces from plane-wave PAW DFT in VASP, at a cutoff of 400 eV, with the PAW files C_GW_new and H_GW, the Γ point, Gaussian smearing of 0.2 eV and no dipole correction. Our script moved the atoms by velocity Verlet, with a varying time step. The slab was relaxed in r²SCAN, to forces of 0.03 eV/Å, and starts at rest, with no thermal or zero-point motion. The H arrives as a neutral atom with 25 eV far from the surface, and stands for an ion that has been neutralised on its way in. It starts spin-polarised, and the total spin is free to change. Atoms over 7.9 Å to the side of the first contact have a weak friction, which takes up what would have spread sideways, unless the projectile has touched them or they're off their sites. Spin-polarised states are tried as atoms come loose. They're also tried every 70 steps while a bond is broken. If a trial's state is lower, and the atom or group that gains the moment is loose, that gets the difference back as motion, having been pulled back by too high a state. Otherwise the difference is lost. Whatever comes clear of the slab is taken out of the cell, and its energy is corrected for the rest of its way by calculating it and the slab apart. The run ends 60 fs after the last atom had 1 eV or was on its way out, or at a limit of time or steps. It goes on for up to 510 fs after the hardest collision while a halogen, or a projectile heavier than He, is driven in and most of the energy is potential, since it may then rebound. If a bond has changed, or the slab has gained or lost an atom, it's then relaxed with its back held, which is a sudden quench. Any fall to another spin state that VASP made by itself, between trials, counts in the total's error.", "surface": "The sheet has the bulk crystal's lattice, and hangs free. The cell is C₁₅₀, over 391 Å², and 0.0 Å thick.", "known_errors": "This is one trajectory, and no yield or mean. The first collision changes smoothly with the aim and the energy, but what leaves and what damage stays can change wholly with a shift of a few tenths of an Å, as a real surface's vibrations would bring. The surface is undamaged, where one under a plasma is soon disordered. The electrons stay in their ground state, so an ion's neutralisation energy and any heating of the electrons are left out. Along the part of its path that lies no more than 1 Å outside the slab, Lindhard and Scharff's formula puts the projectile's loss to them at 0.6 eV (2% of its energy), which is only a rough guide for so slow an atom. The usual cells' sizes and frictions were tested with the learned potential NEP89 and a ZBL repulsion, on 780 impacts of Ar at 25 to 75 eV on 13 surfaces, against cells of about 800 to 1,500 atoms, which for the amorphous ones were wider but no deeper. The projectile's fate was the same in 97%, and the energy that it kept differed by a mean 0.4% of the impact's. Where either cell lost an atom off its top, both lost as many in about 70%. The counts of broken bonds differed by 28% of their mean. The sheet has no substrate, which would stiffen it, and could catch or send back what passes through. This sort of impact hasn't been checked against measurements.", "depths": "Depths count down from the host's top, which is the highest atom of its own elements in the slab at rest, outside any loose molecule, and are negative above that. Bonds are judged by distance.", "first_atoms_near_the_line_of_flight_in_r²SCAN": [{"atom": "C", "depth_Å": 0.0, "off_the_line_by_Å": 0.1, "bonded_to": "3 C", "its_shortest_bond_Å": 1.42}, {"atom": "C", "depth_Å": 0.0, "off_the_line_by_Å": 1.36, "bonded_to": "3 C", "its_shortest_bond_Å": 1.42}, {"atom": "C", "depth_Å": 0.0, "off_the_line_by_Å": 1.39, "bonded_to": "3 C", "its_shortest_bond_Å": 1.42}, {"atom": "C", "depth_Å": 0.0, "off_the_line_by_Å": 1.52, "bonded_to": "3 C", "its_shortest_bond_Å": 1.42}], "the_hardest_collision": {"about": "The step with the greatest force on the projectile, before anything had left. Its potential energy counts from the slab at rest and the projectile far away, and is a single point in each method on r²SCAN's structures. ", "fs": 3.7, "depth_Å": -0.5, "nearest_atom": "C", "distance_Å": 0.52, "r²SCAN_force_eV_per_Å": 147.6, "the_projectile's_kinetic_energy_eV": 1.84, "potential_energy_eV": {"r²SCAN": 22.35, "r²SCAN+rVV10": 22.34, "PBEsol": 22.32, "RPBE": 22.59}, "the_methods'_spread": "0.27 eV, which is 1% of the impact's energy"}, "starting_structure": {"about": "36 atoms at and beneath the first contact, relaxed in r²SCAN. All places are in Cartesian Å, with x and y from the aim, and z from the host's top. The line of flight crosses x = y = 0 at z = 0.00.", "cell": [[-18.41, -10.629, 0.0], [0.0, -21.258, 0.0], [0.0, 0.0, 14.0]], "atoms": ["C -0.09 -0.03 0.00", "C 1.13 -0.74 0.00", "C -0.09 1.38 0.00", "C -1.32 -0.74 0.00", "C 2.36 -0.03 0.00", "C 1.13 2.09 0.00", "C 1.13 -2.16 0.00", "C -1.32 2.09 0.00", "C -1.32 -2.16 0.00", "C -2.55 -0.03 0.00", "C 2.36 1.38 0.00", "C -0.09 -2.87 0.00", "C -2.55 1.38 0.00", "C 3.59 -0.74 0.00", "C 1.13 3.51 0.00", "C 2.36 -2.87 0.00", "C -1.32 3.51 0.00", "C -2.55 -2.87 0.00", "C -3.78 -0.74 0.00", "C 3.59 2.09 0.00", "C 3.59 -2.16 0.00", "C -0.09 4.22 0.00", "C -0.09 -4.29 0.00", "C -3.78 2.09 0.00", "C -3.78 -2.16 0.00", "C 4.82 -0.03 0.00", "C 2.36 4.22 0.00", "C 2.36 -4.29 0.00", "C -2.55 4.22 0.00", "C -2.55 -4.29 0.00", "C -5.00 -0.03 0.00", "C 4.82 1.38 0.00", "C 3.59 3.51 0.00", "C 1.13 -4.99 0.00", "C -3.78 3.51 0.00", "C -1.32 -4.99 0.00"]}, "run_times": ["r²SCAN relaxation in VASP (150 atoms): 742 s on 32 vCPUs (AMD EPYC).", "single points of a free atom or molecule in VASP, in several spin states (r²SCAN) (1 atoms): 30 s on 16 vCPUs (AMD EPYC).", "a leg of a r²SCAN trajectory in VASP, 3 runs (151 atoms): 6,788 to 7,483 s each on 32 vCPUs (AMD EPYC, Intel Xeon).", "single points in VASP (r²SCAN, r²SCAN+rVV10, PBEsol, RPBE), 2 runs (150 to 151 atoms): 315 to 455 s each on 32 vCPUs (AMD EPYC, Intel Xeon).", "single points of a free atom or molecule in VASP, in several spin states (r²SCAN, r²SCAN+rVV10, PBEsol, RPBE) (1 atoms): 65 s on 16 vCPUs (AMD EPYC).", "r²SCAN single point in VASP, with Bader's charges by critic2 (150 atoms): 205 s on 32 vCPUs (AMD EPYC)."]}